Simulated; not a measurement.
{"fragment": "IrF", "formula": "IrF", "face": "Ir(100)", "about": "Part of a network of reactions for the thermal atomic layer deposition of Ir on itself. The slab was cut from the crystal at rev-vdW-DF2's lattice (a = 3.859 Å), and is 7.7 Å thick, with its lowest 60% of atoms held. In rev-vdW-DF2 its surface energy is 22% above that of the lowest face that was tried, (111). In rev-vdW-DF2's tests of this slab with Cl, CO and an adatom, a finer k-mesh than the energies' moved an energy of adsorption by up to 0.009 eV (0.5%), a wider cell (where the site was the same) by 0.02 eV (0.9%), and more held layers by 0.06 eV (3.3%), where the percentages are of those energies' mean size. This face is as it was cut. A real clean Ir(100) takes on a denser, nearly hexagonal top layer, which many adsorbates undo, and which wasn't calculated.", "method": "Plane-wave PAW DFT. rev-vdW-DF2 made the structures and vibrations, from starts that learned potentials proposed, and r²SCAN+rVV10, optB88-vdW and RPBE are single points on those structures. optB88-vdW is close kin to rev-vdW-DF2, so their agreement shows little, and RPBE has no dispersion, so it binds large fragments too weakly. A star marks what is adsorbed. Each fragment is alone in its cell on a clean face, where a film that grows is crowded and rough. Energies are electronic, with no zero-point energy unless they say so. The slab is Ir80, with its lowest 48 atoms held, in a cell of 1.19 nm² by 25 Å, with a dipole correction. Its k-mesh is 2×2 shifted for structures and 3×3 shifted for energies, which are extrapolated from a Gaussian smearing of 0.2 eV. Each energy had a search for lower electronic states. rev-vdW-DF2's also tested for a magnet, and the other methods have spin only where it found one. Free molecules and solids were relaxed in rev-vdW-DF2 too, in cells and meshes of their own, and each method has one cutoff for them and the slab. Atoms count as bonded within 1.22 times the sum of their covalent radii plus 0.1 Å, and hollows of different stacking aren't told apart. Wavenumbers are with the slab held still, so by the reduced mass the stretch of a bond to one of its atoms is too low, by up to about half where that atom is much the lighter.", "search": "The learned potential PET-MAD relaxed 40 starts, which were made by docking it at random sites. It then tried 16 changes to the lowest. Another learned potential relaxed 48 more starts. DFT relaxed 1 of the proposed structures.", "known_errors": ["Against 9 binding energies of H, O and small molecules on Ru, Rh and Ir, derived from measurements, the mean absolute error was 0.33 eV (29% of the mean size) in rev-vdW-DF2, 0.49 (43%) in r²SCAN+rVV10, 0.33 (29%) in optB88-vdW and 0.29 (25%) in RPBE. In rev-vdW-DF2, all of them were too strong. RPBE's error is mostly that of NH₃ and two alkanes, which it binds too weakly or not at all. In rev-vdW-DF2, 7 differences between them of over 0.2 eV (0.61 on average) were 25% off, and 100% had the right sign. So rev-vdW-DF2 missed our pass mark (0.2 eV and 25%, with differences under 50% off and 85% right in sign). Trends between faces are barely tested. No measured case had a halogen, a precursor or a large ligand, or was on Mo or a compound.", "In all 26 whole reactions that were checked against tabulated enthalpies (of metal halides, carbonyls and RuO₄), all four methods put the way from the gaseous precursor to the film too far uphill, by a mean 1.6 to 1.9 eV a molecule (47% to 57% of the mean size). Their spread doesn't show this error, and how it's shared among the steps is unknown.", "A random 75 early fragments were searched again, about three times as hard and from another seed. In rev-vdW-DF2 that found a state over 0.1 eV lower (3% of a mean formation energy) in 6 of them, by at most 0.8 eV. The larger ones among them had had about 50 to 65 starts on PET-MAD, where later ones have 112."], "formation_energy_eV": {"reaction": "Ir(solid) + HF(g) → IrF* + 0.5 H2(g)", "rev-vdW-DF2": -0.18, "r²SCAN+rVV10": -0.25, "optB88-vdW": -0.3, "RPBE": -0.2, "range": "0.12 eV, 52% of their mean size (0.12 eV without RPBE)", "signs": "agree"}, "in_rev-vdW-DF2": {"bonded": "Ir to 4 Ir", "bonds_to_the_slab_Å": {"Ir1–Ir(s)": [2.55, 2.55, 2.55, 2.55]}, "own_bonds_Å": {"Ir1–F2": 1.86}, "bader_charge_e": -0.15, "bader_charges_e": {"Ir1": 0.38, "F2": -0.53}, "work_function_eV": {"clean": 5.81, "with_it": 6.04}, "d_band_centre_of_the_bonded_atoms_when_clean_eV": -2.02, "largest_move_of_a_slab_atom_Å": 0.07, "wavenumbers_cm-1": "72 73 129 130 149 626", "structure_Å": "Ir1 0.00 0.00 1.71; F2 0.00 0.00 3.57; Ir(s) -1.38 -1.38 0.06; Ir(s) -1.38 1.38 0.06; Ir(s) 1.38 -1.38 0.06; Ir(s) 1.38 1.38 0.06"}, "run_times": ["a search for a fragment's poses with the learned potential PET-MAD (82 atoms): 209 s on 16 vCPUs (Intel Xeon).", "relaxations with a learned potential, and not DFT (82 atoms): 7 s on one shared H100.", "rev-vdW-DF2 relaxation of a slab, 2 runs (80 to 82 atoms): 58 to 131 s each on 16 vCPUs (AMD EPYC, Intel Xeon).", "rev-vdW-DF2 single point on a slab, with a search for lower electronic states, 3 runs (80 to 82 atoms): 29 to 641 s each on 16 vCPUs (AMD EPYC).", "r²SCAN+rVV10 single point on a slab, with a search for lower electronic states, 2 runs (80 to 82 atoms): 193 to 483 s each on 16 vCPUs (AMD EPYC, Intel Xeon).", "optB88-vdW single point on a slab, with a search for lower electronic states, 2 runs (80 to 82 atoms): 49 to 205 s each on 16 vCPUs (AMD EPYC, Intel Xeon).", "RPBE single point on a slab, with a search for lower electronic states, 2 runs (80 to 82 atoms): 56 to 171 s each on 16 vCPUs (AMD EPYC, Intel Xeon).", "rev-vdW-DF2 force constants of an adsorbate by finite differences in the DFT code (82 atoms): 416 s on 16 vCPUs (Intel Xeon)."]}